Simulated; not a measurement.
{"formula": "Pb4SnSe5", "space_group": "R-3m", "property": "relaxed structure and formation energy", "method": {"name": "r²SCAN+rVV10", "program": "dft", "known_error": "On compounds with a large volume per atom in our tests, it missed measured formation enthalpies by 0.06 eV per atom and volumes by 1.7% on average. Its competing phases and elements may have used any of our builds. Put on one zero, their energies agreed within 0.13 meV per atom in nine of ten, but about one magnetic run in fifty ended in another state."}, "notes": ["A learned potential took the relaxation's first steps, and DFT finished it. No distortion of lower symmetry was looked for, except any that an order of spins or orbitals brings, so the crystal may be unstable against one.", "The values with spin–orbit coupling rest on a further run, with no atom moved. All the others leave it out. In our tests on four compounds of Pb, formation energies lay 0.12 eV per atom below measured enthalpies on average without the coupling, and 0.03 below with it.", "The hull is built from a list of measured and predicted phases of these elements, in the same method. Most of those were relaxed by a learned potential and then loosely by DFT, which in a few left the potential's cell as it was.", "Without spin–orbit coupling, which lowers free atoms of Tl, Pb, Bi and Po, the cohesive energy is too high.", "A label such as Pb1 counts that element's sites, in the structure's order.", "The formation energy is relative to fcc Pb, grey Sn and trigonal Se.", "Our list of phases has no other structure of this formula, so none was compared.", "The relaxed crystal is itself among the listed phases, one from the Materials Project.", "Its two gaps alone don't show whether spin–orbit coupling has inverted the bands.", "Without spin–orbit coupling, the gap in r²SCAN+rVV10 of a compound of Pb, Bi or Po can be far wider than the real one, as it is in PbTe and Bi₂Te₃.", "With spin–orbit coupling a gap in r²SCAN+rVV10 is usually too narrow, unless the bands are inverted, so it needn't be nearer the real one than the gap without."], "caution": "Some of these results are doubtful; see the notes after them.", "structure": {"cell": {"a": 4.319, "c": 52.948}, "sites": [["Pb", "6c", 0, 0, 0.2004], ["Pb", "6c", 0, 0, 0.399], ["Sn", "3a", 0, 0, 0], ["Se", "3b", 0, 0, 0.5], ["Se", "6c", 0, 0, 0.0993], ["Se", "6c", 0, 0, 0.3016]], "relaxed_in": "r²SCAN+rVV10", "before_relaxation": {"source": "a calculated one from the Materials Project", "space_group": "R-3m", "cell": {"a": 4.393, "c": 52.902}, "sites": [["Pb", "6c", 0, 0, 0.2], ["Pb", "6c", 0, 0, 0.3998], ["Sn", "3a", 0, 0, 0], ["Se", "3b", 0, 0, 0.5], ["Se", "6c", 0, 0, 0.0998], ["Se", "6c", 0, 0, 0.3013]]}}, "values": {"formation_energy_eV_per_atom": -0.621, "energy_above_hull_meV_per_atom": 10, "cohesive_energy_eV_per_atom": 3.56, "band_gap_eV": 0.31, "gap_is_direct": true, "least_direct_gap_eV": 0.31, "density_g_per_cm3": 7.82, "volume_Å3_per_atom": 28.52, "magnetic_order": "none", "formation_energy_with_spin_orbit_eV_per_atom": -0.539, "band_gap_with_spin_orbit_eV": 0.08, "least_direct_gap_with_spin_orbit_eV": 0.08, "dimensions_of_bonding": 3, "is_polar": false, "nearest_neighbours_Å": {"Sn–Se": 3.01, "Pb–Se": 3.06}, "neighbours": {"Pb1": "6 Se at 3.07 Å [PbSe₆ octahedron]", "Pb2": "6 Se (3 at 3.06 and 3 at 3.07 Å) [PbSe₆ octahedron]", "Sn": "6 Se at 3.01 Å [SnSe₆ octahedron]", "Se1": "6 Pb at 3.07 Å", "Se2": "6 Pb (3 at 3.06 and 3 at 3.07 Å)", "Se3": "3 Sn at 3.01 Å and 3 Pb at 3.07 Å"}, "lowest_mixture_of_other_formulas": [{"formula": "PbSe", "space_group": "Fm-3m", "share_of_atoms": 0.8, "formation_energy_eV_per_atom": -0.669, "structure_is_from": "the Materials Project"}, {"formula": "SnSe", "space_group": "Pnma", "share_of_atoms": 0.2, "formation_energy_eV_per_atom": -0.478, "structure_is_from": "the Materials Project"}], "energy_above_that_mixture_meV_per_atom": 10}, "notes_on_the_results": {"notes": ["With a gap as narrow as this crystal's, r²SCAN+rVV10 can put the wrong valley lowest, as it does in Ge.", "Through its 6 Se, Pb1 shares edges with 12 Pb, and corners with 6 Pb (Pb–Se–Pb 180°). Through its 6 Se, Pb2 shares edges with 9 Pb and 3 Sn, and corners with 3 Pb (Pb–Se–Pb 180°) and 3 Sn. Through its 6 Se, Sn shares edges with 6 Pb and 6 Sn, and corners with 6 Pb.", "No moments survive from a start with parallel spins.", "The band gap is direct, at the zone-boundary point k = (0.5, 0, 0.5). The conduction bands are as low at the zone-boundary point k = (0, 0, 1.5), to within 0.01 eV. Here k is in the reciprocal axes of the conventional cell."]}, "run_times": {"relaxation_and_ground_state": ["r²SCAN+rVV10 single point, 3 runs (10 atoms): from 5 s (49 k-points) to 9 s (169 k-points) on 4 vCPUs (Intel Xeon 6975P-C), summing to 23 s.", "r²SCAN+rVV10 relaxation (10 atoms, 100 k-points, 4 steps): 17 s on 4 vCPUs (Intel Xeon 6975P-C).", "r²SCAN+rVV10 single point with band energies, 3 runs (10 atoms, 100 k-points): from 7 s (bands at 6 k-points) to 12 s (bands at 43 k-points) on 4 vCPUs (AMD EPYC 9R45), summing to 29 s.", "r²SCAN+rVV10+SOC single point with band energies (10 atoms, 49 k-points, bands at 8 k-points): 17 s on 4 vCPUs (Intel Xeon 6975P-C).", "r²SCAN+rVV10+SOC single point with band energies (10 atoms, 49 k-points, with a search for the band edges over many further k-points): 19 s on 16 vCPUs (AMD EPYC).", "Together these used 11 vCPU-minutes."]}}